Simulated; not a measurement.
{"formula": "Li3Cu2O4", "space_group": "C2/m", "property": "a calculation that gave no result", "of": {"calculation": "magnetocrystalline anisotropy", "settings": {"functional": "r2SCAN", "self-consistent": false}}, "method": {"name": "magnetocrystalline anisotropy, for the crystal as relaxed in r²SCAN", "program": "dft"}, "notes": ["The remaining notes are on the crystal's structure and ground state.", "Without a U, r²SCAN can turn an insulating oxide or halide with moments into a metal.", "r²SCAN can give a metal moments that are too large, or that the real one lacks, and can choose the wrong order."], "caution": "The crystal's structure or ground state is in some doubt; see the notes after the results.", "structure": {"cell": {"a": 9.961, "b": 2.754, "c": 7.176, "beta": 117.81}, "sites": [["Li", "2a", 0, 0, 0], ["Li", "4i", 0.3587, 0, 0.629], ["Cu", "4i", 0.155, 0, 0.7663], ["O", "4i", 0.2588, 0, 0.322], ["O", "4i", 0.4382, 0, 0.1578]], "relaxed_in": "r²SCAN", "starting_structure": "a measured one from the Crystallography Open Database"}, "ground_state": {"method": "r²SCAN", "program": "dft", "energy_above_hull_meV_per_atom": 8, "magnetic_order": "ferromagnetic", "kind_of_order_is_decided_in_this_method": false}, "notes_on_the_results": {"notes": ["The anisotropy is not settled, since the spins' response to spin–orbit coupling could not be solved.", "The remaining notes are on the crystal's structure and ground state.", "Learned potentials relaxed some other structures of this formula and put them higher, and DFT didn't calculate them, so one may still be lower.", "The magnetic order is undecided, since the lowest states are too close to rank with confidence."]}, "run_times": {"this_calculation": ["r²SCAN single point with force-theorem magnetic anisotropy, stopped by an error (9 atoms, 525 k-points, spin-polarised): 27 s on 16 vCPUs (AMD EPYC)."]}}